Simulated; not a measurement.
{"formula": "AgCu3Se3", "space_group": "R-3", "property": "orbital make-up of the electronic states", "method": {"name": "r²SCAN, with Löwdin's projections of the states", "program": "our DFT code", "known_error": "In our tests on 61 crystals, our DFT code and VASP agreed within 0.05 eV on a centre and 1 point on a share nine times in ten, but another choice of orbitals often changes a share by 10 to 60% of itself, and typically moves a centre by 0.1 eV, or by 0.3 for an early metal's d and 0.7 for a metal's p."}, "notes": ["Our DFT code projects the states on free atoms' orbitals, made orthogonal by Löwdin's method, and our own script averages over energy, so counts and shares are approximate.", "A shell's centre is the mean energy of the middle 80% of its filled states, over all its element's atoms, and its marks are the means around their 10% and 90% points. Its count includes its share of the bonds, so a formally empty shell has one too.", "Energies are from the Fermi level, and states are counted down to −12 eV, or −17 for Se 4p. A shell may have gaps between its marks, so its centre is a mean and needn't be a level. Weight in a distant band can pull a mark far out, and the centre too.", "Densities of states are of both spins, and are converged to about 5%, except beside narrow peaks and in dips. Those at the Fermi level are averaged over about 0.1 eV, so beside a steep edge they take in its tail.", "The rest of the states lies in shells that aren't named, such as most elements' outer s, or in no orbital, as between the atoms. Most metals' empty p shells aren't projected on, so their neighbours' counts and shares take in part of that weight.", "These states are calculated without spin–orbit coupling, which would split Se 4p."], "structure": {"cell": {"a": 6.693, "c": 20.649}, "sites": [["Ag", "6c", 0, 0, 0.166], ["Cu", "18f", 0.0013, 0.34, 0.6317], ["Se", "18f", 0.0025, 0.3379, 0.0831]], "relaxed_in": "r²SCAN", "starting_structure": "a calculated one from the Alexandria database"}, "values": {"filled_shells": {"Ag 4d": {"electrons_per_atom": 9.8, "centre_eV": -3.79, "lower_mark_eV": -5.0, "upper_mark_eV": -2.4}, "Cu 3d": {"electrons_per_atom": 9.7, "centre_eV": -2.52, "lower_mark_eV": -4.0, "upper_mark_eV": -1.2}, "Se 4p": {"electrons_per_atom": 4.8, "centre_eV": -3.46, "lower_mark_eV": -5.7, "upper_mark_eV": -0.5}}, "states_at_the_fermi_level_per_eV_per_atom": 0.65, "mean_states_per_eV_per_atom_in_ranges_from_the_fermi_level": {"−1.5 to 0 eV": 0.81, "−0.3 to 0 eV": 0.73, "0 to 0.3 eV": 0.53, "0 to 1.5 eV": 0.19}, "shares_at_the_fermi_level_percent": {"Se 4p": 58, "Cu 3d": 34, "Ag 4d": 4, "the rest": 4}, "states_at_the_fermi_level_per_eV_per_atom_of_its_element": {"Ag 4d": 0.18, "Cu 3d": 0.52, "Se 4p": 0.87}}, "ground_state": {"method": "r²SCAN", "program": "our DFT code", "energy_above_hull_meV_per_atom": 36, "magnetic_order": "none"}, "notes_on_the_results": {"notes": ["Within 1.5 eV of the Fermi level the density of states, per eV and atom and averaged over about 0.1 eV, is highest (1.12) at the lower end of that range. Within 1.5 eV of the Fermi level it is lowest (0.000) at +1.25 eV."]}, "run_times": {"this_property": ["Our DFT code, r²SCAN single point with density of states (14 atoms, 7×7×7 k-mesh, 12×12×12 k-mesh for the density of states): 39 s on 16 vCPUs (AMD EPYC)."]}}